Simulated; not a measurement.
{"formula": "YPd5Ga", "space_group": "P4/mmm", "property": "Bader charges", "method": {"name": "r²SCAN, with Bader's analysis of the density", "program": "our DFT code", "known_error": "In our tests on over 100 crystals, our DFT code's and VASP's mean charges of an element differed by 0.01 e in the median, and by about 0.3 e at most, in perchlorates, where our DFT code's match a calculation with all the electrons."}, "notes": ["Sites are numbered by element in the order of the structure's list, and are given only where an element's atoms differ by 0.05 e or more.", "A Bader charge is not an oxidation state: in a salt it's usually smaller, and in an alloy it also counts how the atoms share the space.", "Our own script averages the atoms' charges, and gives any maximum of the density on a bond between two like atoms of a non-metal or metalloid to those atoms.", "Electrons between the atoms, as in an electride, count as an atom's unless the density has a maximum there."], "structure": {"cell": {"a": 4.085, "c": 7.067}, "sites": [["Y", "1a", 0, 0, 0], ["Pd", "1c", 0.5, 0.5, 0], ["Pd", "4i", 0, 0.5, 0.292], ["Ga", "1d", 0.5, 0.5, 0.5]], "relaxed_in": "r²SCAN", "starting_structure": "a calculated one from the Alexandria database"}, "values": {"mean_charges_e": {"Y": 1.74, "Pd": -0.47, "Ga": 0.63}, "charges_of_unlike_sites_e": {"Pd1": -0.57, "Pd2": -0.45}, "mean_basin_volumes_Å3": {"Y": 13.2, "Pd": 18.6, "Ga": 11.6}}, "ground_state": {"method": "r²SCAN", "program": "our DFT code", "energy_above_hull_meV_per_atom": 50, "magnetic_order": "none"}, "run_times": {"this_property": ["Our DFT code, r²SCAN single point with Bader charges (7 atoms, 720 k-points): 26 s on 4 vCPUs (Intel Xeon)."]}}